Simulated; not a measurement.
{"formula": "K3TaSe4", "space_group": "Pnma", "property": "electric field gradients and quadrupole couplings", "method": {"name": "r²SCAN+rVV10", "program": "dft", "known_error": "In our tests on 74 crystals, 83 quadrupole couplings of various elements lay typically 10% from the measured ones, and within 25% four times in five, though small ones can be far off."}, "notes": ["The gradients are for atoms at rest. Vzz is the tensor's principal value of largest size. A coupling is the size of eQVzz/h, for the isotope's tabulated quadrupole moment Q (Stone, IAEA, INDC(NDS)-0833, 2021). A site's number counts its element's sites in the structure's order.", "Spin–orbit coupling is left out, which can move the gradients at and beside Ta. In our tests it moved some heavy elements' by next to nothing, and Bi's in Bi₂Se₃ by over half.", "The remaining notes are on the crystal's structure and ground state.", "The gap in r²SCAN+rVV10 is typically 20 to 30% too narrow, by our tests."], "caution": "Some of these results are doubtful; see the notes after them.", "structure": {"cell": {"a": 9.59, "b": 11.022, "c": 9.652}, "sites": [["K", "4c", 0.1293, 0.25, 0.0883], ["K", "8d", 0.0563, 0.5455, 0.2915], ["Ta", "4c", 0.2116, 0.25, 0.5156], ["Se", "4c", 0.19, 0.25, 0.762], ["Se", "4c", 0.4824, 0.25, 0.0847], ["Se", "8d", 0.1663, 0.5706, 0.9475]], "relaxed_in": "r²SCAN+rVV10", "starting_structure": "a calculated one from the Materials Cloud three-dimensional crystals database, as copied in the data set Massive Atomic Diversity"}, "values": {"sites": {"K1": {"Vzz_1e21_V_per_m2": 1.52, "asymmetry": 0.77, "Vzz_axis": "along b", "isotope": "39K", "quadrupole_coupling_size_MHz": 2.21, "highest_NQR_line_MHz": 1.21}, "K2": {"Vzz_1e21_V_per_m2": 1.26, "asymmetry": 0.9, "Vzz_axis": "at 68° to its shortest bond (to Se)", "isotope": "39K", "quadrupole_coupling_size_MHz": 1.84, "highest_NQR_line_MHz": 1.04}, "Ta": {"Vzz_1e21_V_per_m2": -3.01, "asymmetry": 0.82, "isotope": "181Ta", "quadrupole_coupling_size_MHz": 231, "highest_NQR_line_MHz": 46.0}, "Se1": {"Vzz_1e21_V_per_m2": -1.39, "asymmetry": 0.29}, "Se2": {"Vzz_1e21_V_per_m2": -1.34, "asymmetry": 0.34}, "Se3": {"Vzz_1e21_V_per_m2": -1.38, "asymmetry": 0.42}}}, "ground_state": {"method": "r²SCAN+rVV10", "program": "dft", "energy_above_hull_meV_per_atom": 0, "magnetic_order": "none"}, "notes_on_the_results": {"notes": ["Where the asymmetry is near 1, Vzz's sign and axis say little."]}, "run_times": {"this_property": ["r²SCAN+rVV10 single point with electric field gradients (32 atoms, 36 k-points): 23 s on 16 vCPUs (AMD EPYC)."]}}